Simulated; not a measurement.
{"formula": "C4H6FO6Tb", "space_group": "C2/m", "property": "refractive index and optical absorption", "method": {"name": "r²SCAN+rVV10 by independent particles, moved to HSE06's gap, without excitons, local fields, phonons or spin–orbit coupling", "program": "our DFT code"}, "notes": ["Local fields would lower the index and the absorption most for light polarised perpendicular to its layers. In our tests on four layered semiconductors, that index less the one within the layers was 0.2 to 0.6 too high, so a large birefringence may be half the real one, and a small one many times too small or of the wrong sign. The 4f electrons of Tb are held in the core, so every transition from or to them is missing, and the real crystal can absorb light below these onsets.", "The onsets share the error of HSE06's gap. In our tests on 19 crystals other than halides to which it gave over 6 eV, HSE06 missed the measured gap, mostly an edge of absorption, by 0.65 eV on average, and was usually too narrow.", "Coordinates of k are in the reciprocal axes of the conventional cell.", "The remaining notes are on the crystal's structure and ground state.", "Tb is calculated as trivalent, with its 4f electrons held in the core, so their moment and levels are left out. Its PAW file is pslibrary's, regenerated with an added f projector that was set by agreement with VASP.", "Tb's filled 4f level can really lie above the anions' bands, and narrow the gap greatly.", "The gap in r²SCAN+rVV10 is usually too narrow, unless a real 4f level lies inside it."], "values": {"refractive_index_at_long_wavelengths": 1.61, "electronic_permittivity": 2.59, "refractive_index_at_589_nm": 1.62, "refractive_index_at_589_nm_by_polarisation": {"at 54° from c": 1.52, "at 25° from a": 1.67, "along b": 1.67}, "birefringence_at_long_wavelengths": 0.147, "birefringence_at_589_nm": 0.154, "abbe_number": 64, "onset_of_direct_absorption_at_1_per_μm_eV": 6.83, "onset_above_band_gap_eV": 0.24, "onset_of_direct_absorption_at_10_per_μm_eV": 7.32, "direct_absorption_at_589_nm_per_μm": 0, "efficiency_of_an_ideal_solar_cell_0.5_μm_thick_by_direct_absorption_percent": 0.0}, "structure": {"cell": {"a": 9.07, "b": 9.742, "c": 8.84, "beta": 119.51}, "sites": [["Tb", "4i", 0.1002, 0, 0.2368], ["H", "8j", 0.0497, 0.391, 0.2437], ["H", "8j", 0.1225, 0.3362, 0.958], ["H", "8j", 0.1693, 0.0778, 0.5856], ["C", "8j", 0.0874, 0.3755, 0.8287], ["C", "8j", 0.132, 0.2713, 0.7308], ["O", "4i", 0.2062, 0, 0.5423], ["O", "4i", 0.3255, 0, 0.16], ["O", "8j", 0.0793, 0.15, 0.7208], ["O", "8j", 0.2188, 0.3091, 0.6634], ["F", "4g", 0, 0.1319, 0]], "relaxed_in": "r²SCAN+rVV10", "starting_structure": "a measured one from the Crystallography Open Database"}, "ground_state": {"method": "r²SCAN+rVV10", "program": "our DFT code", "energy_above_hull_meV_per_atom": 132, "magnetic_order_without_4f_moments": "none"}, "notes_on_the_results": {"notes": ["Every transition is moved up by 1.30 eV, which makes the least direct gap 6.70 eV, as in HSE06. The band gap in HSE06 is 6.60 eV, and without phonons nothing is absorbed between the two.", "The transition across r²SCAN+rVV10's least direct gap, at the zone-boundary point k = (1, 0, −0.5), is forbidden or nearly so: its Kane energy 2|p|²/m is under 0.01 eV. The first transition at that point whose mean Kane energy is 1 eV or more lies 0.66 eV higher.", "Some polarisation reaches 1 per μm at 6.75 eV, and at 6.94 eV all of them do, a spread of 0.18 eV. The first polarisation lies nearly perpendicular to the ab plane and the last along b, 90° apart.", "Up to 14 eV, the mean ε₂, smoothed, has peaks of 2.2 at 7.9 eV, 2.3 at 10.9 eV, 2.3 at 12.5 eV and 2.3 at 13.3 eV.", "The remaining notes are on the crystal's structure and ground state.", "Its volume ends 6% smaller than in the measured structure from which it began. The calculation leaves out thermal and zero-point expansion."], "on_the_method": {"known_error": "We have no test with 4f electrons held in the core, and in our tests on 54 other crystals with direct gaps over 1.2 eV, it missed the refractive index measured below the gap by 3% on average."}}, "run_times": {"this_property": ["Our DFT code, HSE06 single point with band energies (36 atoms, 18 k-points, bands at 4 k-points): 1.9 min on 16 vCPUs (AMD EPYC).", "Our DFT code, r²SCAN+rVV10 single point with independent-particle optics, 2 runs (36 atoms, 54 k-points): 20 s (1 k-point for the optics, 68 empty bands) and 4.3 min (95 empty bands) on 16 vCPUs (AMD EPYC).", "Together these used 1.8 vCPU-hours."]}}